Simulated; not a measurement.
{"formula": "Tl2BaThBr8", "space_group": "Pmmm", "property": "relaxed structure and formation energy", "method": {"name": "r²SCAN+rVV10", "program": "our DFT code"}, "notes": ["The values with spin–orbit coupling rest on a further run, with no atom moved. All the others leave it out. In our tests on ThN and ThTe, the coupling raised the formation energy by 0.01 eV per atom in our DFT code, but by 0.06 and 0.03 in VASP.", "The hull is built from a list of measured and predicted phases of these elements, in the same method. Most of those were relaxed by a learned potential and then loosely by DFT, which in a few left the potential's cell as it was.", "In our tests the cohesive energies of Th to Cm missed by up to 1 eV per atom.", "Without spin–orbit coupling, which lowers free atoms of Tl, Pb, Bi and Po, the cohesive energy is too high.", "A label such as Br1 counts that element's sites, in the structure's order.", "Our list of phases has no other structure of this formula, so none was compared.", "Thorium has no stable isotope, so this crystal is radioactive.", "Without spin–orbit coupling, the gap in r²SCAN+rVV10 of a halide of Tl or Pb is typically about 10% too narrow."], "values": {"formation_energy_eV_per_atom": -1.729, "energy_above_hull_meV_per_atom": 70, "cohesive_energy_eV_per_atom": 3.82, "band_gap_eV": 2.89, "gap_is_direct": false, "least_direct_gap_eV": 3.01, "density_g_per_cm3": 5.55, "volume_Å3_per_atom": 35.34, "magnetic_order": "none", "formation_energy_with_spin_orbit_eV_per_atom": -1.697, "band_gap_with_spin_orbit_eV": 2.79, "least_direct_gap_with_spin_orbit_eV": 2.9, "dimensions_of_bonding": 3, "is_polar": false, "nearest_neighbours_Å": {"Th–Br": 2.93, "Tl–Br": 3.22, "Ba–Br": 3.25}, "neighbours": {"Tl": "8 Br (2 at 3.22, 4 at 3.37 and 2 at 3.48 Å) [TlBr₈ cube]", "Ba": "8 Br (4 at 3.25 and 4 at 3.40 Å) [BaBr₈ cube]", "Th": "8 Br (4 at 2.93 and 4 at 3.09 Å) [ThBr₈ cube]", "Br1": "2 Tl at 3.22 Å and 2 Ba at 3.25 Å", "Br2": "2 Th at 3.09 Å (115° apart) and 2 Tl at 3.48 Å", "Br3": "1 Th at 2.93 Å, 2 Tl at 3.37 Å and 1 Ba at 3.40 Å"}, "lowest_mixture_of_other_formulas": [{"formula": "Tl2ThBr6", "space_group": "C2/c", "share_of_atoms": 0.75, "formation_energy_eV_per_atom": -1.547, "structure_is_by_analogy": true}, {"formula": "BaBr2", "space_group": "Pnma", "share_of_atoms": 0.25, "formation_energy_eV_per_atom": -2.556, "structure_is_from": "the Materials Project"}], "energy_above_that_mixture_meV_per_atom": 70}, "structure": {"cell": {"a": 5.211, "b": 7.795, "c": 10.439}, "sites": [["Tl", "2q", 0, 0, 0.2451], ["Ba", "1f", 0.5, 0.5, 0], ["Th", "1h", 0.5, 0.5, 0.5], ["Br", "2m", 0, 0.2505, 0], ["Br", "2n", 0, 0.2878, 0.5], ["Br", "4v", 0.5, 0.2711, 0.2771]], "relaxed_in": "r²SCAN+rVV10", "before_relaxation": {"source": "a calculated one from the Alexandria database", "space_group": "P2/m", "cell": {"a": 7.382, "b": 9.582, "c": 7.645, "beta": 91.89}, "sites": [["Tl", "2i", 0, 0.2448, 0], ["Ba", "1g", 0.5, 0, 0.5], ["Th", "1h", 0.5, 0.5, 0.5], ["Br", "2m", 0.2335, 0, 0.1657], ["Br", "2n", 0.2889, 0.5, 0.1873], ["Br", "4o", 0.2772, 0.2802, 0.6356]]}}, "notes_on_the_results": {"notes": ["DFT reaches this structure both by itself and after a learned potential has taken the relaxation's first steps. No distortion of lower symmetry was looked for, except any that an order of spins or orbitals brings, so the crystal may be unstable against one.", "The crystal's relaxation began in space group P2/m with 12 atoms in the primitive cell, and ended within 0.03 Å of the higher symmetry of space group Pmmm.", "Through its 8 Br, Tl shares edges with 4 Tl, 4 Ba and 4 Th. Through its 8 Br, Ba shares edges with 8 Tl, 2 Ba and 2 Th. Through its 8 Br, Th shares edges with 8 Tl, 2 Ba and 2 Th.", "The formation energy is relative to hcp Tl, bcc Ba, fcc Th and solid Br₂.", "No moments survive from a start with parallel spins.", "The band gap is indirect, from the zone-boundary point k = (0, 0.5, 0) to the zone-boundary point k = (0.5, 0, 0.5). The least direct gap lies at a point near k = (0.5, 0.5, 0.17). Here k is in the reciprocal axes of the conventional cell."], "on_the_method": {"known_error": "On compounds with a large volume per atom in our tests, it missed measured formation enthalpies by 0.06 eV per atom and volumes by 1.7% on average. Its competing phases and elements may have used any of our builds. Put on one zero, their energies agreed within 0.13 meV per atom in nine of ten, but about one magnetic run in fifty ended in another state."}}, "run_times": {"relaxation_and_ground_state": ["The learned potential PET-MAD, first guess at the structure, which DFT may not use (12 atoms): 15 s on 4 vCPUs (AMD EPYC).", "Our DFT code, r²SCAN+rVV10 single point, 2 runs (12 atoms): 14 s (16 k-points) and 23 s (24 k-points, spin-polarised) on 4 vCPUs (Intel Xeon).", "Our DFT code, r²SCAN+rVV10 single point (12 atoms, 3×3×3 k-mesh, spin-polarised): 5 s on 16 vCPUs (AMD EPYC).", "Our DFT code, r²SCAN+rVV10 relaxation, 5 runs (12 atoms): from 4 s (16 k-points, 2 steps) to 16 s (12 k-points, 13 steps) on 16 vCPUs, summing to 55 s.", "Our DFT code, r²SCAN+rVV10 single point with band energies, 2 runs (12 atoms, 24 k-points): 11 s (bands at 35 k-points) and 15 s (bands at 76 k-points) on 16 vCPUs (Intel Xeon).", "Our DFT code, r²SCAN+rVV10 single point with band energies (12 atoms, 24 k-points, bands at 9 k-points): 17 s on 4 vCPUs (Intel Xeon).", "Our DFT code, r²SCAN+rVV10+SOC single point with band energies (12 atoms, 16 k-points, bands at 14 k-points): 12 s on 16 vCPUs (Intel Xeon).", "Together these used 31 vCPU-minutes."]}}